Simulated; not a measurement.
{"formula": "RbMn(PO4)2", "space_group": "P-1", "property": "relaxed structure and formation energy", "method": {"name": "r²SCAN+U (U = 1.7 eV on Mn)", "program": "dft", "known_error": "On oxides and halides with a U in our tests, it missed measured formation enthalpies by 0.03 eV per atom and volumes by 1% on average. Its competing phases and elements may have used any of our builds. Put on one zero, their energies agreed within 0.13 meV per atom in nine of ten, but about one magnetic run in fifty ended in another state."}, "notes": ["The hull is built from a list of measured and predicted phases of these elements, in the same method. Most of those were relaxed by a learned potential and then loosely by DFT, which in a few left the potential's cell as it was.", "The energies of the metals with a U, and of O₂, F₂ and Cl₂, each have a shift that is fitted to measured formation enthalpies.", "A label such as O1 counts that element's sites, in the structure's order.", "The formation energy is relative to bcc Rb, Mn's fitted energy, black P (measured enthalpies usually start from red P or else from white P, which lies higher) and O₂'s fitted energy.", "In our tests on oxides, the gap in r²SCAN with a U missed measured ones by 0.5 eV on average, and was about as often too wide as too narrow.", "r²SCAN+U can choose the wrong magnetic order, or give one to a crystal that really has none."], "caution": "Some of these results are doubtful; see the notes after them.", "values": {"formation_energy_eV_per_atom": -2.161, "energy_above_hull_meV_per_atom": 92, "band_gap_eV": 0.2, "gap_is_direct": true, "least_direct_gap_eV": 0.2, "density_g_per_cm3": 3.3, "volume_Å3_per_atom": 13.84, "magnetic_order": "ferromagnetic", "kind_of_order_is_decided_in_this_method": true, "net_moment_μB_per_formula_unit": 2.0, "dimensions_of_bonding": 3, "is_polar": false, "nearest_neighbours_Å": {"P–O": 1.5, "Mn–O": 1.88, "Rb–O": 2.95}, "neighbours": {"Rb": "10 O at 2.95 to 3.46 Å [2 more O at 3.80 Å]", "Mn": "6 O at 1.88 Å [MnO₆ octahedron]", "P": "4 O (1 at 1.50, 2 at 1.54 and 1 at 1.57 Å)", "O1 and O2": "1 P at 1.54 Å, 1 Mn at 1.88 Å (P–O–Mn 131 to 138°) and 1 Rb at 3.30 to 3.46 Å", "O3": "1 P at 1.57 Å and 1 Mn at 1.88 Å (P–O–Mn 137°)", "O4": "1 P at 1.50 Å and 3 Rb (1 at 2.95, 1 at 2.97 and 1 at 3.01 Å)"}, "shortest_distances_of_other_pairs_Å": {"Rb–P": 3.7}, "lowest_mixture_of_other_formulas": [{"formula": "RbMnP2O7", "space_group": "P2_1/c", "share_of_atoms": 0.917, "formation_energy_eV_per_atom": -2.458, "structure_is_from": "the Materials Project"}, {"formula": "O2", "share_of_atoms": 0.083}], "energy_above_that_mixture_meV_per_atom": 92}, "structure": {"cell": {"a": 4.713, "b": 4.751, "c": 8.533, "alpha": 87.01, "beta": 88.11, "gamma": 60.48}, "sites": [["Rb", "1a", 0, 0, 0], ["Mn", "1b", 0, 0, 0.5], ["P", "2i", 0.3515, 0.35, 0.3106], ["O", "2i", 0.0698, 0.679, 0.3594], ["O", "2i", 0.3186, 0.693, 0.6376], ["O", "2i", 0.3226, 0.0595, 0.3915], ["O", "2i", 0.337, 0.3174, 0.1374]], "relaxed_in": "r²SCAN+U (U = 1.7 eV on Mn)", "before_relaxation": {"source": "a calculated one from the Open Quantum Materials Database", "space_group": "P-3", "cell": {"a": 4.677, "c": 8.26}, "sites": [["Rb", "1a", 0, 0, 0], ["Mn", "1b", 0, 0, 0.5], ["P", "2d", "1/3", "2/3", 0.3012], ["O", "2d", "1/3", "2/3", 0.1174], ["O", "6g", 0.0317, 0.3408, 0.3617]]}}, "notes_on_the_results": {"notes": ["DFT reaches this structure both by itself and after a learned potential has taken the relaxation's first steps. No distortion of lower symmetry was looked for, except any that an order of spins or orbitals brings, so the crystal may be unstable against one.", "The crystal's relaxation began in space group P-3 with 12 atoms in the primitive cell, and didn't keep that symmetry.", "Through its 6 O, Mn shares corners with 6 P. Through its 4 O, P shares corners with 3 Mn. That count leaves out Rb.", "No other structure of this formula was found to lie lower.", "The starting structure's symmetry leaves electrons in a partly filled degenerate level, so strains that split it were tried too, and led to this state.", "Occupations of the d shells' natural orbitals, out of 1 for each spin, with U = 1.7 eV on Mn: Mn, majority 0.99 × 2, 0.96, 0.48 × 2 and minority 0.31, 0.30, 0.14, 0.12, 0.11.", "The electrons with a U may settle in several states, and this is the lowest that a search found in this cell.", "The band gap is direct, at the zone-boundary point k = (0, 0, 0.5). Both edges of the gap belong to the majority spin. The valence bands are as high at a point near k = (0.62, 0.34, −0.22), to within 0.01 eV. Here k is in the reciprocal axes of the conventional cell."]}, "run_times": {"relaxation_and_ground_state": ["The learned potential PET-OMat, first guess at the structure, which DFT may not use (12 atoms): 12 s on 4 vCPUs (AMD EPYC).", "r²SCAN+U single point, 34 runs (12 atoms): from 11 s (150 k-points, light settings) to 48 s (75 k-points, spin-polarised) on 4 vCPUs (Intel Xeon), summing to 14 min.", "r²SCAN+U single point, 42 runs (spin-polarised): from 7 s (12 atoms, 108 k-points, light settings) to 65 s (48 atoms, 64 k-points) on 16 vCPUs (Intel Xeon), summing to 13 min.", "r²SCAN+U search for the lowest filling of the orbitals, 4 runs (12 atoms, 18 k-points, spin-polarised, light settings): 15 to 17 s each on 4 vCPUs (Intel Xeon), summing to 62 s.", "r²SCAN+U relaxation, 7 runs (spin-polarised): from 15 s (12 atoms, 150 k-points, 6 steps) to 5.5 min (48 atoms, 64 k-points, 14 steps) on 16 vCPUs, summing to 11 min.", "r²SCAN+U single point with band energies, 3 runs (12 atoms, 256 k-points, spin-polarised): from 23 s (bands at 68 k-points) to 33 s (bands at 434 k-points) on 16 vCPUs (Intel Xeon), summing to 80 s.", "Together these used 7.7 vCPU-hours."]}}